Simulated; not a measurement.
{"formula": "K4OsO4", "space_group": "C2/m", "property": "band gap and magnetic moments under pressure", "method": {"name": "r²SCAN, from cells of slightly less and more volume with the shape and atoms relaxed, at 0 K", "program": "dft", "known_error": "In our tests of r²SCAN on nine mostly stiff crystals without moments, the gap's dE/d ln V was on average 1.0 eV from the measured one and its dE/dP 7 meV per GPa, though a soft crystal's error per GPa can be many times that, and those tests say nothing of a magnet's slopes."}, "notes": ["The slopes leave out spin–orbit coupling, which can change them.", "The remaining notes are on the crystal's structure and ground state.", "The magnetic orders were compared without spin–orbit coupling, which is strong on Os, and can change which is lowest.", "r²SCAN can choose the wrong magnetic order, or give one to a crystal that really has none."], "caution": "Some of these results are doubtful; see the notes after them.", "structure": {"cell": {"a": 9.222, "b": 6.278, "c": 6.153, "beta": 106.29}, "sites": [["K", "4i", 0.1922, 0, 0.5836], ["K", "4i", 0.3774, 0, 0.1359], ["Os", "2a", 0, 0, 0], ["O", "8j", 0.1077, 0.2128, 0.199]], "relaxed_in": "r²SCAN", "starting_structure": "a calculated one, made by putting other elements into a structure from the Materials Project or the Crystallography Open Database and relaxing it with the learned potential PET-OMat"}, "values": {"gap_slope_with_pressure_meV_per_GPa": 7.1, "gap_slope_with_log_volume_eV": -0.22, "least_direct_gap_slope_with_log_volume_eV": -0.46, "log_moment_slope_with_log_volume": 0.08, "hydrostatic_bulk_modulus_GPa": 30.7}, "ground_state": {"method": "r²SCAN", "program": "dft", "energy_above_hull_meV_per_atom": 11, "band_gap_eV": 0.92, "band_gap_with_spin_orbit_eV": 0.82, "magnetic_order": "antiferromagnetic"}, "notes_on_the_results": {"notes": ["With 2% less and more volume (steps of 0.02 in ln V), and the shape and atoms relaxed, in the same magnetic order, the pressure changes by +0.65 and −0.57 GPa, which is a bulk modulus of 30.7 GPa. Each 1% of volume changes a by 0.41%, b by 0.21% and c by 0.53%, and the angles too.", "The r²SCAN gap changes by +5 meV when squeezed and by −4 meV when stretched, so dE/d ln V is −0.22 eV and dE/dP is 7.1 meV per GPa.", "The least direct gap changes by +10 meV when squeezed and by −9 meV when stretched, so its dE/d ln V is −0.46 eV and its dE/dP is 15.0 meV per GPa.", "The integral of the spin density's size, which is 0.24 μB per atom, changes by −0.17% when squeezed and by +0.16% when stretched, so d ln m/d ln V is 0.08.", "A slope of under 1 eV in the volume is within the method's error, so even its sign is unsure.", "The remaining notes are on the crystal's structure and ground state.", "The crystal lies 11 meV per atom above another structure of this formula, one built by analogy with a form of Rb₄OsO₄, in space group I4/m.", "Without a U, the gap in r²SCAN of a compound with moments on an open d shell can be several times too narrow."]}, "run_times": {"this_property": ["r²SCAN relaxation in a fixed cell, 11 runs (18 atoms, 120 k-points, spin-polarised): from 31 s (3 steps) to 79 s (4 steps) on 16 vCPUs (Intel Xeon), summing to 9.1 min.", "r²SCAN single point with band energies, 3 runs (18 atoms, 120 k-points, spin-polarised): from 27 s (bands at 68 k-points) to 67 s (bands at 77 k-points) on 16 vCPUs (Intel Xeon), summing to 2.0 min.", "Together these used 3.0 vCPU-hours."]}}